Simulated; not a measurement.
{"formula": "Ba2Pt5Ag5", "space_group": "Pmmm", "property": "Bader charges", "method": {"name": "r²SCAN, with Bader's analysis of the density", "program": "our DFT code", "known_error": "In our tests on over 100 crystals, our DFT code's and VASP's mean charges of an element differed by 0.01 e in the median, and by about 0.3 e at most, in perchlorates, where our DFT code's match a calculation with all the electrons."}, "notes": ["Sites are numbered by element in the order of the structure's list, and are given only where an element's atoms differ by 0.05 e or more.", "A Bader charge is not an oxidation state: in a salt it's usually smaller, and in an alloy it also counts how the atoms share the space.", "Our own script averages the atoms' charges, and gives any maximum of the density on a bond between two like atoms of a non-metal or metalloid to those atoms.", "Electrons between the atoms, as in an electride, count as an atom's unless the density has a maximum there.", "The values leave out spin–orbit coupling."], "structure": {"cell": {"a": 4.495, "b": 5.619, "c": 9.754}, "sites": [["Ba", "1a", 0, 0, 0], ["Ba", "1g", 0, 0.5, 0.5], ["Pt", "1d", 0.5, 0, 0.5], ["Pt", "4v", 0.5, 0.251, 0.2548], ["Ag", "1f", 0.5, 0.5, 0], ["Ag", "2q", 0, 0, 0.3329], ["Ag", "2r", 0, 0.5, 0.1725]], "relaxed_in": "r²SCAN", "starting_structure": "a calculated one from the Alexandria database"}, "values": {"mean_charges_e": {"Ba": 1.37, "Pt": -0.56, "Ag": 0.01}, "charges_of_unlike_sites_e": {"Pt1": -0.49, "Pt2": -0.57, "Ag1": -0.05, "Ag2": 0.06, "Ag3": -0.02}, "mean_basin_volumes_Å3": {"Ba": 24.0, "Pt": 22.0, "Ag": 17.7}}, "ground_state": {"method": "r²SCAN", "program": "our DFT code", "energy_above_hull_meV_per_atom": 28, "magnetic_order": "none"}, "run_times": {"this_property": ["Our DFT code, r²SCAN single point with Bader charges (12 atoms, 360 k-points): 14 s on 16 vCPUs (AMD EPYC)."]}}